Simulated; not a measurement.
{"formula": "RbCoPuCl6", "space_group": "C2", "property": "a calculation that gave no result", "of": {"calculation": "an absorption spectrum", "settings": {"gap": "HSE06", "wavelength": 589, "thickness": 500}}, "method": {"name": "an absorption spectrum, for the crystal as relaxed in r²SCAN+U+rVV10 (U = 2.3 eV on Co)", "program": "dft"}, "notes": ["The remaining notes are on the crystal's structure and ground state.", "The crystal's structure is within 0.1 Å of space group P312.", "A partly filled 5f shell has several states in r²SCAN, and a calculation can end in one that is up to 0.1 eV per atom above the lowest, with another gap and another ranking of the magnetic orders.", "r²SCAN puts the filled 5f levels of plutonium too high and the empty ones too low, so the real gap may be much wider than r²SCAN's, as it was by 1.5 to 2 eV in our tests of three dioxides.", "With spin–orbit coupling a gap in r²SCAN+U+rVV10 is usually too narrow, so it needn't be nearer the real one than the gap without.", "r²SCAN+U+rVV10 can choose the wrong magnetic order, or give one to a crystal that really has none.", "With a U, an order of the d orbitals can distort a crystal far more than it really does."], "caution": "The crystal's structure or ground state is in some doubt; see the notes after the results.", "structure": {"cell": {"a": 6.733, "b": 11.718, "c": 7.029, "beta": 90.08}, "sites": [["Rb", "2a", 0, 0, 0], ["Co", "2b", 0, 0.3339, 0.5], ["Pu", "2b", 0, 0.6654, 0.5], ["Cl", "4c", 0.1285, 0.4862, 0.2904], ["Cl", "4c", 0.1594, 0.1919, 0.2924], ["Cl", "4c", 0.2031, 0.8235, 0.2946]], "relaxed_in": "r²SCAN+U+rVV10 (U = 2.3 eV on Co)", "starting_structure": "a calculated one from the Alexandria database"}, "ground_state": {"method": "r²SCAN+U+rVV10", "program": "dft", "energy_above_hull_meV_per_atom": 67, "magnetic_order": "ferrimagnetic", "kind_of_order_is_decided_in_this_method": false}, "notes_on_the_results": {"notes": ["The electrons settled in another state when the spectrum was calculated.", "The remaining notes are on the crystal's structure and ground state.", "The crystal's relaxation began in space group P312 with 9 atoms in the primitive cell, and didn't keep that symmetry.", "The ground state's moments on plutonium are the spins alone, without the orbital moments that spin–orbit coupling brings. The real moments on plutonium, and their order, may be quite different, or they may vanish.", "The magnetic order is undecided, since the lowest states are too close to rank with confidence."]}, "run_times": {"this_calculation": ["HSE06 single point with band energies, with its SCF unconverged, 2 runs (9 atoms, 3×3×3 k-mesh, bands at 7 k-points, spin-polarised): 92 to 97 s each on 16 vCPUs.", "PBEsol+U single point, 2 runs (9 atoms, 12 k-points, spin-polarised): 18 to 30 s each on 4 vCPUs (Intel Xeon).", "PBEsol+U search for the lowest filling of the orbitals (9 atoms, 12 k-points, spin-polarised, light settings): 87 s on 4 vCPUs (Intel Xeon).", "HSE06 single point with band energies (9 atoms, 3×3×3 k-mesh, bands at 7 k-points, spin-polarised): 4.7 min on 16 vCPUs (Intel Xeon).", "r²SCAN+U+rVV10 single point with independent-particle optics (9 atoms, 160 k-points, 66 empty bands, k·p interpolation between the k-points, spin-polarised): 22 min on 16 vCPUs (Intel Xeon).", "Together these used 8.0 vCPU-hours."]}}